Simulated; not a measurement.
{"formula": "CrNbO4", "space_group": "I4_1md", "property": "band gap", "method": {"name": "HSE06, without phonons or spin–orbit coupling", "program": "dft", "known_error": "In our tests on 44 magnetic insulators of 3d metals, HSE06 missed the measured gap, mostly an edge of absorption, by 0.7 eV on average, and was usually too wide."}, "notes": ["Whether the gap is direct is judged in the zone of the magnetic cell, which is twice as large as the crystal's primitive cell and folds its bands.", "Excitations within a partly filled d shell can absorb light far below this gap.", "The remaining notes are on the crystal's structure and ground state.", "r²SCAN+U can choose the wrong magnetic order, or give one to a crystal that really has none."], "caution": "The crystal's structure or ground state is in some doubt; see the notes after the results.", "values": {"band_gap_eV": 3.58, "gap_type": "indirect, but nearly direct", "least_direct_gap_eV": 3.61, "sizes_of_the_largest_moments_within_atomic_spheres_μB": {"Cr": 2.44}}, "measured": ["Measured on CrNbO4 (alloy, P42/mnm): band gap 2.39 eV (UV-vis diffuse reflectance)."], "structure": {"cell": {"a": 6.589, "c": 6.025}, "sites": [["Cr", "4a", 0, 0, 0], ["Nb", "4a", 0, 0, 0.4891], ["O", "8b", 0, 0.1953, 0.753], ["O", "8b", 0, 0.1987, 0.2573]], "relaxed_in": "r²SCAN+U (U = 1 eV on Cr)", "starting_structure": "a calculated one from the Materials Project"}, "ground_state": {"method": "r²SCAN+U", "program": "dft", "energy_above_hull_meV_per_atom": 8, "band_gap_eV": 2.27, "magnetic_order": "antiferromagnetic"}, "notes_on_the_results": {"notes": ["The remaining notes are on the crystal's structure and ground state.", "The crystal lies 8 meV per atom above another structure of this formula, one from Alexandria in space group C2/m."]}, "run_times": {"this_property": ["HSE06 single point with band energies (24 atoms, 30 k-points, bands at 9 k-points, spin-polarised): 47 s on 16 vCPUs (Intel Xeon 6975P-C)."]}}